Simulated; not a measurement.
{"formula": "La8Sb3Te4Se", "space_group": "R-3m", "property": "plasma frequency and Fermi velocity", "method": {"name": "r²SCAN+rVV10", "program": "The DFT code and BoltzTraP2 26.3.1", "known_error": "In our tests on 28 metals, its plasma frequencies missed the measured ones by 13% in the median and were mostly too high, most of all in the magnets Fe and FeSn, at 1.7 and 2.6 times the measured."}, "notes": ["BoltzTraP2 interpolated the bands from 6644 irreducible k-points. The sums over the Fermi surface are at 300 K, without spin–orbit coupling. The plasma frequency is Drude's, unscreened. All electrons are taken to have one mean free path λ, which isn't calculated. Correlations that make electrons heavier are left out."], "values": {"plasma_frequency_eV": 3.27, "rms_fermi_velocity_1e5_m_per_s": 5.26, "resistivity_times_mean_free_path_1e-16_ohm_m2": 25.5, "lowest_plasma_frequency_eV": 3.14, "highest_plasma_frequency_eV": 3.34, "resistivity_times_mean_free_path_along_best_axis_1e-16_ohm_m2": 24.6, "resistivity_times_mean_free_path_along_worst_axis_1e-16_ohm_m2": 27.4}, "structure": {"cell": {"a": 9.095, "c": 22.423}, "sites": [["La", "6c", 0, 0, 0.2475], ["La", "18h", 0.1636, 0.8364, 0.5791], ["Sb", "9d", 0.5, 0, 0.5], ["Te", "3a", 0, 0, 0], ["Te", "9e", 0.5, 0, 0], ["Se", "3b", 0, 0, 0.5]], "relaxed_in": "r²SCAN+rVV10", "starting_structure": "a calculated one from the Alexandria database"}, "ground_state": {"method": "r²SCAN+rVV10", "program": "dft", "energy_above_hull_meV_per_atom": 10, "magnetic_order": "none"}, "notes_on_the_results": {"notes": ["The plasma frequency is 3.34 eV in the ab plane and 3.14 along c, with a root mean square of 3.27. On their own k-mesh, these sums have 0.50 states per eV and atom at the Fermi level.", "The resistivity times λ is 24.6 × 10⁻¹⁶ Ω m² in the ab plane and 27.4 along c, with a harmonic mean of 25.5."]}, "run_times": {"this_property": ["r²SCAN+rVV10 single point with band energies, 19 runs (16 atoms, 108 k-points): from 19 s (bands at 19 k-points) to 3.6 min (bands at 320 k-points) on 16 vCPUs, summing to 36 min.", "BoltzTraP2, band interpolation and Boltzmann transport, 6 runs (16 atoms): from 2 s (7 bands, 49 irreducible k-points) to 32 s (8 bands, 2,255 irreducible k-points) on 4 vCPUs (Intel Xeon), summing to 49 s.", "BoltzTraP2, band interpolation and Boltzmann transport (16 atoms, 8 bands, 6,644 irreducible k-points): 3.3 min on 32 vCPUs (AMD EPYC).", "Together these used 12 vCPU-hours."]}}